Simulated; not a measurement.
{"material": "amorphous GaNdO₃ on InGaAs₂", "family": "amorphous insulators on silicon, germanium and other cubic channels", "design": {"channel": "InGaAs2", "host": "Ga", "guest": "Nd", "share": 0.5, "nitrogen": 0}, "what": "one periodic stack of amorphous GaNdO₃ and InGaAs₂(001), with two interfaces", "formula": "Ga53In24Nd29As40O99", "method": "A stack is periodic, with two abrupt interfaces on InGaAs₂(001), and has no native oxide, interlayer, hydrogen or fixed charge. Both of the channel's faces end in Ga and In. The insulator has just enough extra anions to take the electrons of the faces' cut bonds. The channel is an unstrained, ordered cell of eight atoms, and not a random alloy. The insulator was melted and quenched between the faces by the learned potential PET-MAD, with every mass set to 25 u, under restraints that keep the channel whole, its back bonds free of anions, the anions apart and the film unpolarised. Then r²SCAN relaxed it for up to about eight steps at one k-point, with the channel's inner planes held, and lined up the two sides by the potentials at their atoms. The insulator's edges are medians over 6 cells of the glass alone, which PET-MAD quenched and r²SCAN relaxed. They are from PBE0 with 1/ε∞ of exact exchange, in one snapshot of PET-MAD's zero-point and 300 K vibrations. The channel's edges are HSE06's at r²SCAN's lattice, with the valence edge raised as spin–orbit coupling raises r²SCAN's. The code is our DFT code, but for the channel's lattice and spin–orbit shift and the glass's ε∞, which are VASP's.", "check_against_measurements": {"summary": "This method failed its check, against internal photoemission from one group on 12 channels and photoemission from seven groups on silicon. Between channels, a change in the insulator's conduction edge over the channel's valence edge was 0.68 eV off (root mean square), where 0.5 was allowed and predicting no change gives 0.70. A change of insulator was 0.69 eV off for electrons, against 0.64, and 0.87 for holes, against 0.92. Without silica, both were about twice as far off as predicting no change. Against internal photoemission, the conduction edges of insulators other than silica lay 0.5 eV too low on silicon, on average, and 0.5 eV too high on germanium. Barriers for holes were 0.7 eV too high on average, and Al₂O₃'s and HfO₂'s on silicon 0.9 to 2.3 eV too high. Nine of the alloy channels weren't compared, SiGe among them. The channel's gap, which the barrier for electrons subtracts, is unchecked, as are the density, the permittivity and the bonds.", "properties": {}}, "known_limit": "Where our DFT code holds a lanthanide's 4f shell in the core, it uses pslibrary's PAW files with an added f projector. That projector was set by agreement with VASP, so a repeat in VASP isn't wholly independent.", "caveats": ["The potential feels no long-range field, and it sets where the ions near the interface end up, and so the interface's dipole. Melting eight pairs again in r²SCAN moved their mean barriers by up to 0.7 eV, and the standard errors leave that out.", "A stack has a gap if r²SCAN gives it over 0.3 eV at its one k-point. The others are averaged in, and the mean is unsound if they are the majority.", "The learned potential treated Nd as La. DFT has Nd with its 4f shell in the core, so the edges leave out any 4f levels.", "By our own rule, a cell is partly crystallised if its cations' strongest Bragg peak is over half a perfect crystal's. Glassy ones have 0.15 to 0.4 of it, and some lie between.", "The hybrid's gaps of these glasses can miss those of real films by about 2 eV either way. Silica's is 9.9 eV against a measured 8.9 (Afanas'ev and Stesmans, 2000)."], "this_stack": {"electron_barrier_ev": 2.734, "hole_barrier_ev": 1.909, "r2scan_gap_at_one_k_point_ev": 1.512}, "mean_of_all_stacks": {"electron_barrier_ev": 2.08, "hole_barrier_ev": 2.563, "percent_with_a_gap": 100.0}, "partly_crystallised": false, "strongest_bragg_peak_of_the_cations": 0.219, "mean_atom_of_the_channel_faces": {"bonds_to_insulator_anions": 2.0, "bonds_to_insulator_cations": 0.0, "bonds_along_the_face": 0.0, "share_with_under_four_bonds": 0.0}, "largest_force_left_ev_angstrom": 0.05, "quench_ps": 14.1, "structure_from_learned_potential": {"lattice_angstrom": [[11.782, 0.0, 0.0], [0.0, 11.782, 0.0], [0.0, 0.0, 33.362]], "sites_fractional": [["Ga", 0.0023, 0.9977, 0.4406], ["In", 0.2685, 0.2936, 0.4407], ["Ga", 0.9938, 0.4972, 0.4329], ["In", 0.2151, 0.6682, 0.4368], ["Ga", 0.4923, 0.0042, 0.4338], ["In", 0.7871, 0.28, 0.4435], ["Ga", 0.4827, 0.4942, 0.4395], ["In", 0.7711, 0.8066, 0.4481], ["As", 0.1111, 0.3707, 0.3931], ["As", 0.3778, 0.14, 0.3975], ["As", 0.1215, 0.8601, 0.402], ["As", 0.3847, 0.6175, 0.391], ["As", 0.6173, 0.3716, 0.4016], ["As", 0.8916, 0.13, 0.3983], ["As", 0.6128, 0.8729, 0.3961], ["As", 0.8745, 0.643, 0.4009], ["Ga", 0.9987, 0.2465, 0.3506], ["In", 0.2477, 0.9972, 0.3547], ["Ga", 0.9981, 0.751, 0.3539], ["In", 0.2459, 0.4951, 0.3495], ["Ga", 0.5041, 0.2525, 0.3532], ["In", 0.7506, 0.0023, 0.3538], ["Ga", 0.5005, 0.7505, 0.3512], ["In", 0.7477, 0.5039, 0.3556], ["As", 0.1151, 0.125, 0.309], ["As", 0.385, 0.375, 0.309], ["As", 0.1151, 0.625, 0.309], ["As", 0.385, 0.875, 0.309], ["As", 0.6151, 0.125, 0.309], ["As", 0.885, 0.375, 0.309], ["As", 0.6151, 0.625, 0.309], ["As", 0.885, 0.875, 0.309], ["Ga", 0.0, 0.0, 0.2649], ["In", 0.25, 0.25, 0.2649], ["Ga", 0.0, 0.5, 0.2649], ["In", 0.25, 0.75, 0.2649], ["Ga", 0.5, 0.0, 0.2649], ["In", 0.75, 0.25, 0.2649], ["Ga", 0.5, 0.5, 0.2649], ["In", 0.75, 0.75, 0.2649], ["As", 0.1151, 0.375, 0.2207], ["As", 0.385, 0.125, 0.2207], ["As", 0.1151, 0.875, 0.2207], ["As", 0.385, 0.625, 0.2207], ["As", 0.6151, 0.375, 0.2207], ["As", 0.885, 0.125, 0.2207], ["As", 0.6151, 0.875, 0.2207], ["As", 0.885, 0.625, 0.2207], ["Ga", 0.0, 0.25, 0.1766], ["In", 0.25, 0.0, 0.1766], ["Ga", 0.0, 0.75, 0.1766], ["In", 0.25, 0.5, 0.1766], ["Ga", 0.5, 0.25, 0.1766], ["In", 0.75, 0.0, 0.1766], ["Ga", 0.5, 0.75, 0.1766], ["In", 0.75, 0.5, 0.1766], ["As", 0.1151, 0.125, 0.1324], ["As", 0.385, 0.375, 0.1324], ["As", 0.1151, 0.625, 0.1324], ["As", 0.385, 0.875, 0.1324], ["As", 0.6151, 0.125, 0.1324], ["As", 0.885, 0.375, 0.1324], ["As", 0.6151, 0.625, 0.1324], ["As", 0.885, 0.875, 0.1324], ["Ga", 0.0008, 0.9987, 0.0879], ["In", 0.2514, 0.249, 0.0889], ["Ga", 0.0036, 0.5019, 0.0869], ["In", 0.2568, 0.7439, 0.0868], ["Ga", 0.499, 0.9994, 0.0909], ["In", 0.7504, 0.2513, 0.0897], ["Ga", 0.5034, 0.4992, 0.0871], ["In", 0.7554, 0.7449, 0.0879], ["As", 0.1378, 0.3895, 0.0439], ["As", 0.3845, 0.1183, 0.0458], ["As", 0.1096, 0.863, 0.0415], ["As", 0.4066, 0.6324, 0.0408], ["As", 0.6252, 0.3746, 0.0419], ["As", 0.8947, 0.1397, 0.0449], ["As", 0.621, 0.8817, 0.0485], ["As", 0.8878, 0.6242, 0.0389], ["Ga", 0.0062, 0.2802, 0.0033], ["In", 0.2715, 0.9662, 0.0048], ["Ga", 0.0275, 0.7177, 0.9921], ["In", 0.2691, 0.5203, 0.9948], ["Ga", 0.517, 0.2303, 0.0045], ["In", 0.7375, 0.0271, 0.0088], ["Ga", 0.5138, 0.7815, 0.9974], ["In", 0.7769, 0.4773, 0.9947], ["O", 0.8956, 0.3594, 0.8816], ["Nd", 0.8748, 0.9599, 0.5404], ["O", 0.2187, 0.2026, 0.8805], ["O", 0.1451, 0.1789, 0.5694], ["Nd", 0.2373, 0.4892, 0.528], ["Ga", 0.0378, 0.7715, 0.7309], ["O", 0.9723, 0.488, 0.678], ["O", 0.7655, 0.1201, 0.5822], ["O", 0.7902, 0.7735, 0.8947], ["Nd", 0.5546, 0.4417, 0.5646], ["O", 0.7836, 0.1507, 0.6741], ["Nd", 0.3928, 0.8569, 0.7954], ["O", 0.4134, 0.9367, 0.4756], ["O", 0.2529, 0.5979, 0.6956], ["O", 0.4405, 0.0992, 0.9064], ["Ga", 0.6026, 0.1528, 0.5095], ["O", 0.1387, 0.5201, 0.834], ["Ga", 0.7849, 0.4075, 0.8076], ["Ga", 0.0295, 0.726, 0.5615], ["Nd", 0.6218, 0.6917, 0.8549], ["O", 0.1006, 0.5606, 0.468], ["Ga", 0.8872, 0.1799, 0.7888], ["O", 0.4937, 0.0515, 0.7929], ["O", 0.381, 0.8463, 0.9807], ["Nd", 0.3551, 0.756, 0.5893], ["O", 0.6697, 0.4406, 0.7705], ["Ga", 0.756, 0.8272, 0.7583], ["O", 0.0511, 0.7328, 0.6775], ["O", 0.8181, 0.9366, 0.9645], ["O", 0.052, 0.4201, 0.5595], ["Ga", 0.0308, 0.4831, 0.9415], ["Ga", 0.2758, 0.3131, 0.7516], ["Nd", 0.8286, 0.5578, 0.7316], ["O", 0.5611, 0.1165, 0.6994], ["O", 0.7106, 0.4955, 0.9381], ["O", 0.0216, 0.1594, 0.8215], ["Ga", 0.9406, 0.7331, 0.8984], ["Ga", 0.3909, 0.539, 0.6785], ["O", 0.703, 0.4819, 0.8536], ["O", 0.4301, 0.264, 0.7499], ["O", 0.884, 0.7801, 0.7323], ["O", 0.5037, 0.8573, 0.8535], ["O", 0.9458, 0.258, 0.6245], ["O", 0.6622, 0.2456, 0.9042], ["Ga", 0.5352, 0.6701, 0.7456], ["Nd", 0.2693, 0.5833, 0.8861], ["O", 0.2286, 0.8456, 0.6324], ["O", 0.8919, 0.4133, 0.4644], ["O", 0.2608, 0.7834, 0.882], ["Ga", 0.704, 0.0396, 0.7018], ["O", 0.2997, 0.7029, 0.4903], ["Nd", 0.2861, 0.8356, 0.6992], ["O", 0.7766, 0.8402, 0.5847], ["O", 0.9036, 0.713, 0.5247], ["O", 0.1196, 0.9001, 0.7318], ["O", 0.0057, 0.7929, 0.9444], ["O", 0.7896, 0.3779, 0.5615], ["O", 0.6968, 0.9263, 0.6628], ["Nd", 0.2607, 0.2164, 0.9429], ["Ga", 0.3215, 0.3135, 0.628], ["O", 0.9514, 0.1286, 0.7416], ["O", 0.0609, 0.8801, 0.5538], ["Nd", 0.1488, 0.9991, 0.6071], ["O", 0.5852, 0.7906, 0.9472], ["Nd", 0.9679, 0.2916, 0.7027], ["Nd", 0.4881, 0.4532, 0.8016], ["O", 0.8927, 0.1161, 0.8971], ["Ga", 0.9563, 0.0468, 0.8526], ["O", 0.285, 0.9787, 0.5559], ["O", 0.4449, 0.2907, 0.9617], ["O", 0.7714, 0.4027, 0.6926], ["O", 0.1693, 0.6553, 0.5648], ["Nd", 0.8967, 0.5085, 0.527], ["O", 0.7681, 0.2392, 0.8241], ["O", 0.5105, 0.5413, 0.7149], ["Nd", 0.5901, 0.3434, 0.6961], ["O", 0.9554, 0.6532, 0.6034], ["O", 0.0677, 0.6338, 0.7601], ["Nd", 0.1093, 0.5725, 0.6434], ["Ga", 0.4512, 0.6677, 0.5053], ["Ga", 0.0209, 0.6049, 0.8149], ["O", 0.0416, 0.945, 0.88], ["Nd", 0.373, 0.1667, 0.84], ["O", 0.3563, 0.4315, 0.4644], ["O", 0.7095, 0.9739, 0.7502], ["O", 0.4793, 0.8806, 0.6266], ["O", 0.4105, 0.5767, 0.5484], ["Ga", 0.2241, 0.5927, 0.7518], ["O", 0.9453, 0.163, 0.5289], ["O", 0.2276, 0.0121, 0.9469], ["O", 0.549, 0.042, 0.5469], ["O", 0.5174, 0.272, 0.5248], ["O", 0.1056, 0.0502, 0.4801], ["O", 0.1701, 0.3532, 0.6347], ["O", 0.9315, 0.3962, 0.9739], ["Ga", 0.8088, 0.4837, 0.8949], ["Nd", 0.8816, 0.806, 0.6476], ["O", 0.4519, 0.3346, 0.854], ["O", 0.6955, 0.8331, 0.5056], ["O", 0.7645, 0.6492, 0.6588], ["O", 0.3461, 0.3655, 0.5748], ["Nd", 0.0948, 0.3271, 0.8498], ["O", 0.61, 0.1209, 0.9792], ["O", 0.2344, 0.2443, 0.7999], ["O", 0.5518, 0.5894, 0.4751], ["Ga", 0.861, 0.1233, 0.6277], ["O", 0.0296, 0.7347, 0.8502], ["Ga", 0.8182, 0.2341, 0.5484], ["O", 0.1441, 0.4113, 0.9157], ["Nd", 0.5598, 0.0431, 0.6219], ["O", 0.6538, 0.99, 0.9016], ["Ga", 0.5488, 0.9182, 0.5105], ["O", 0.3555, 0.5114, 0.9422], ["O", 0.606, 0.0421, 0.4703], ["O", 0.7124, 0.5867, 0.5571], ["O", 0.6175, 0.4066, 0.6278], ["O", 0.6824, 0.7041, 0.7333], ["O", 0.075, 0.1847, 0.9689], ["O", 0.8536, 0.0227, 0.8132], ["O", 0.2231, 0.947, 0.8193], ["O", 0.8774, 0.5529, 0.8054], ["O", 0.3779, 0.1654, 0.6184], ["O", 0.4604, 0.5659, 0.8692], ["Ga", 0.7166, 0.8696, 0.9304], ["Nd", 0.2301, 0.8945, 0.5012], ["Nd", 0.355, 0.1769, 0.5484], ["Nd", 0.0099, 0.007, 0.9466], ["O", 0.3007, 0.4642, 0.7654], ["O", 0.2793, 0.7302, 0.7648], ["Nd", 0.5263, 0.4176, 0.9133], ["O", 0.3313, 0.0125, 0.7339], ["O", 0.4869, 0.7938, 0.5356], ["O", 0.2075, 0.2691, 0.4987], ["Nd", 0.5923, 0.7489, 0.6631], ["Ga", 0.8012, 0.234, 0.8799], ["Nd", 0.4015, 0.9009, 0.9129], ["Ga", 0.0926, 0.1749, 0.515], ["Nd", 0.8053, 0.4762, 0.6291], ["O", 0.934, 0.5749, 0.9094], ["O", 0.1595, 0.2547, 0.7223], ["Nd", 0.6643, 0.9974, 0.8267], ["O", 0.9499, 0.9973, 0.6195], ["O", 0.3958, 0.3866, 0.6682], ["O", 0.8994, 0.3403, 0.7725], ["Nd", 0.1371, 0.0768, 0.7635], ["O", 0.4734, 0.7954, 0.7206], ["O", 0.1133, 0.5954, 0.9715], ["O", 0.5032, 0.6577, 0.7977], ["Ga", 0.5892, 0.1197, 0.9234], ["Ga", 0.1462, 0.8539, 0.8543], ["O", 0.7423, 0.2134, 0.4996], ["Ga", 0.0733, 0.3028, 0.5955], ["O", 0.8905, 0.9249, 0.4688], ["Ga", 0.749, 0.7318, 0.5472], ["Ga", 0.4547, 0.1058, 0.7415], ["O", 0.7094, 0.8117, 0.8098], ["O", 0.4283, 0.6411, 0.639]]}, "structure_after_r2scan": {"lattice_angstrom": [[11.782, 0.0, 0.0], [0.0, 11.782, 0.0], [0.0, 0.0, 33.362]], "sites_fractional": [["Ga", 0.9994, 0.9917, 0.4433], ["In", 0.2666, 0.291, 0.4438], ["Ga", 0.9912, 0.492, 0.4354], ["In", 0.2087, 0.6606, 0.4396], ["Ga", 0.4952, 0.0019, 0.434], ["In", 0.7827, 0.2753, 0.4455], ["Ga", 0.4751, 0.4947, 0.4411], ["In", 0.7689, 0.8018, 0.4518], ["As", 0.1104, 0.3675, 0.3946], ["As", 0.3791, 0.1402, 0.3988], ["As", 0.1179, 0.8561, 0.4029], ["As", 0.3804, 0.6204, 0.3924], ["As", 0.6135, 0.3703, 0.4034], ["As", 0.8909, 0.1278, 0.3999], ["As", 0.6146, 0.8678, 0.397], ["As", 0.8746, 0.641, 0.4026], ["Ga", 0.9974, 0.2449, 0.3516], ["In", 0.2468, 0.9959, 0.3567], ["Ga", 0.9963, 0.749, 0.3545], ["In", 0.2452, 0.4942, 0.3507], ["Ga", 0.5032, 0.2524, 0.3538], ["In", 0.7498, 0.0009, 0.355], ["Ga", 0.499, 0.7493, 0.3518], ["In", 0.7463, 0.5027, 0.3572], ["As", 0.1151, 0.125, 0.309], ["As", 0.385, 0.375, 0.309], ["As", 0.1151, 0.625, 0.309], ["As", 0.385, 0.875, 0.309], ["As", 0.6151, 0.125, 0.309], ["As", 0.885, 0.375, 0.309], ["As", 0.6151, 0.625, 0.309], ["As", 0.885, 0.875, 0.309], ["Ga", 0.0, 0.0, 0.2649], ["In", 0.25, 0.25, 0.2649], ["Ga", 0.0, 0.5, 0.2649], ["In", 0.25, 0.75, 0.2649], ["Ga", 0.5, 0.0, 0.2649], ["In", 0.75, 0.25, 0.2649], ["Ga", 0.5, 0.5, 0.2649], ["In", 0.75, 0.75, 0.2649], ["As", 0.1151, 0.375, 0.2207], ["As", 0.385, 0.125, 0.2207], ["As", 0.1151, 0.875, 0.2207], ["As", 0.385, 0.625, 0.2207], ["As", 0.6151, 0.375, 0.2207], ["As", 0.885, 0.125, 0.2207], ["As", 0.6151, 0.875, 0.2207], ["As", 0.885, 0.625, 0.2207], ["Ga", 0.0, 0.25, 0.1766], ["In", 0.25, 0.0, 0.1766], ["Ga", 0.0, 0.75, 0.1766], ["In", 0.25, 0.5, 0.1766], ["Ga", 0.5, 0.25, 0.1766], ["In", 0.75, 0.0, 0.1766], ["Ga", 0.5, 0.75, 0.1766], ["In", 0.75, 0.5, 0.1766], ["As", 0.1151, 0.125, 0.1324], ["As", 0.385, 0.375, 0.1324], ["As", 0.1151, 0.625, 0.1324], ["As", 0.385, 0.875, 0.1324], ["As", 0.6151, 0.125, 0.1324], ["As", 0.885, 0.375, 0.1324], ["As", 0.6151, 0.625, 0.1324], ["As", 0.885, 0.875, 0.1324], ["Ga", 0.9989, 0.9991, 0.0872], ["In", 0.2511, 0.2493, 0.088], ["Ga", 0.0034, 0.5022, 0.086], ["In", 0.2561, 0.7439, 0.0858], ["Ga", 0.4977, 0.0002, 0.0897], ["In", 0.7486, 0.2519, 0.0893], ["Ga", 0.5006, 0.5006, 0.0862], ["In", 0.7548, 0.7455, 0.087], ["As", 0.1375, 0.3902, 0.0432], ["As", 0.3801, 0.1161, 0.0443], ["As", 0.1034, 0.8597, 0.0417], ["As", 0.404, 0.6324, 0.0394], ["As", 0.6173, 0.3703, 0.042], ["As", 0.8914, 0.1384, 0.0445], ["As", 0.6196, 0.8825, 0.0473], ["As", 0.8848, 0.6219, 0.0387], ["Ga", 0.0067, 0.2759, 0.0033], ["In", 0.2616, 0.9645, 0.0034], ["Ga", 0.0221, 0.7168, 0.9907], ["In", 0.266, 0.5182, 0.9918], ["Ga", 0.5097, 0.2299, 0.0015], ["In", 0.7329, 0.0296, 0.0063], ["Ga", 0.5083, 0.7881, 0.9954], ["In", 0.7709, 0.4713, 0.9961], ["O", 0.8924, 0.3661, 0.8876], ["Nd", 0.8719, 0.9474, 0.5438], ["O", 0.2128, 0.2035, 0.8799], ["O", 0.1468, 0.1736, 0.5725], ["Nd", 0.2309, 0.4872, 0.5314], ["Ga", 0.0207, 0.7683, 0.7329], ["O", 0.948, 0.4833, 0.6797], ["O", 0.7613, 0.1072, 0.5843], ["O", 0.7773, 0.7693, 0.8938], ["Nd", 0.5426, 0.4356, 0.5632], ["O", 0.7883, 0.1451, 0.6763], ["Nd", 0.3782, 0.8569, 0.7945], ["O", 0.4119, 0.9347, 0.4744], ["O", 0.2384, 0.5998, 0.6961], ["O", 0.4302, 0.0936, 0.905], ["Ga", 0.5996, 0.1513, 0.5101], ["O", 0.1246, 0.5145, 0.8364], ["Ga", 0.7691, 0.4162, 0.8105], ["Ga", 0.0248, 0.7124, 0.5639], ["Nd", 0.6058, 0.6875, 0.8522], ["O", 0.097, 0.5526, 0.4709], ["Ga", 0.8722, 0.1904, 0.7904], ["O", 0.479, 0.0493, 0.7921], ["O", 0.373, 0.8468, 0.9798], ["Nd", 0.3532, 0.7542, 0.5926], ["O", 0.6535, 0.4548, 0.7751], ["Ga", 0.7403, 0.8185, 0.7565], ["O", 0.0479, 0.7379, 0.6791], ["O", 0.8114, 0.9414, 0.9613], ["O", 0.0482, 0.4057, 0.5562], ["Ga", 0.0222, 0.4803, 0.9415], ["Ga", 0.2573, 0.3093, 0.7505], ["Nd", 0.808, 0.5468, 0.7333], ["O", 0.555, 0.1197, 0.6994], ["O", 0.6966, 0.4891, 0.9411], ["O", 0.0089, 0.1646, 0.8223], ["Ga", 0.9296, 0.7348, 0.8987], ["Ga", 0.3777, 0.5422, 0.6799], ["O", 0.6904, 0.492, 0.8589], ["O", 0.4128, 0.2612, 0.7471], ["O", 0.8667, 0.7694, 0.7297], ["O", 0.4917, 0.8547, 0.8529], ["O", 0.9502, 0.2421, 0.6271], ["O", 0.6549, 0.25, 0.9066], ["Ga", 0.5168, 0.6667, 0.7452], ["Nd", 0.2597, 0.5809, 0.8853], ["O", 0.2334, 0.8534, 0.6347], ["O", 0.8865, 0.4092, 0.4659], ["O", 0.2491, 0.7786, 0.8833], ["Ga", 0.6976, 0.0396, 0.7026], ["O", 0.2866, 0.6989, 0.4935], ["Nd", 0.2594, 0.8335, 0.7021], ["O", 0.7763, 0.8282, 0.5859], ["O", 0.8993, 0.6948, 0.5267], ["O", 0.0999, 0.8984, 0.7383], ["O", 0.9976, 0.7971, 0.9443], ["O", 0.7943, 0.3666, 0.567], ["O", 0.6926, 0.9286, 0.6628], ["Nd", 0.2589, 0.2043, 0.9415], ["Ga", 0.3174, 0.3174, 0.626], ["O", 0.9359, 0.1267, 0.7449], ["O", 0.0566, 0.8658, 0.554], ["Nd", 0.1382, 0.9862, 0.6036], ["O", 0.5732, 0.8062, 0.9446], ["Nd", 0.9405, 0.2847, 0.7034], ["Nd", 0.468, 0.4547, 0.7994], ["O", 0.8925, 0.1247, 0.8998], ["Ga", 0.9407, 0.0526, 0.8532], ["O", 0.2796, 0.9801, 0.5549], ["O", 0.435, 0.291, 0.9594], ["O", 0.7446, 0.4002, 0.6932], ["O", 0.1636, 0.6408, 0.5716], ["Nd", 0.8902, 0.4934, 0.5291], ["O", 0.7668, 0.2604, 0.8283], ["O", 0.4883, 0.5301, 0.7193], ["Nd", 0.5638, 0.3387, 0.6928], ["O", 0.9465, 0.6459, 0.6065], ["O", 0.0512, 0.6293, 0.7613], ["Nd", 0.0914, 0.5656, 0.6475], ["Ga", 0.4405, 0.666, 0.5075], ["Ga", 0.009, 0.6012, 0.8161], ["O", 0.0263, 0.9447, 0.8784], ["Nd", 0.362, 0.1647, 0.838], ["O", 0.3469, 0.435, 0.466], ["O", 0.6948, 0.9667, 0.7501], ["O", 0.4851, 0.8776, 0.6211], ["O", 0.405, 0.5763, 0.5512], ["Ga", 0.2083, 0.5908, 0.7525], ["O", 0.9441, 0.1454, 0.5329], ["O", 0.22, 0.0056, 0.9448], ["O", 0.5416, 0.0428, 0.5476], ["O", 0.5104, 0.2696, 0.5229], ["O", 0.1054, 0.0431, 0.4816], ["O", 0.1671, 0.3667, 0.6316], ["O", 0.9285, 0.3934, 0.9762], ["Ga", 0.7983, 0.4884, 0.8986], ["Nd", 0.8707, 0.7962, 0.6491], ["O", 0.4538, 0.3246, 0.8505], ["O", 0.6911, 0.8262, 0.5088], ["O", 0.7413, 0.6518, 0.6567], ["O", 0.3428, 0.3645, 0.573], ["Nd", 0.0881, 0.3246, 0.8528], ["O", 0.6008, 0.1177, 0.9771], ["O", 0.2215, 0.2413, 0.7996], ["O", 0.5421, 0.5906, 0.4768], ["Ga", 0.8606, 0.1102, 0.6293], ["O", 0.0205, 0.7317, 0.8511], ["Ga", 0.8183, 0.2233, 0.5516], ["O", 0.1406, 0.4122, 0.9171], ["Nd", 0.5608, 0.043, 0.6204], ["O", 0.6525, 0.9974, 0.8969], ["Ga", 0.5439, 0.9155, 0.5121], ["O", 0.356, 0.5168, 0.9403], ["O", 0.6063, 0.0375, 0.4719], ["O", 0.7059, 0.5726, 0.558], ["O", 0.5986, 0.3974, 0.6259], ["O", 0.6639, 0.6975, 0.7322], ["O", 0.0781, 0.1764, 0.971], ["O", 0.8274, 0.0415, 0.8171], ["O", 0.2197, 0.9495, 0.8224], ["O", 0.8647, 0.5507, 0.807], ["O", 0.389, 0.1735, 0.618], ["O", 0.4442, 0.5563, 0.8651], ["Ga", 0.7087, 0.8756, 0.9266], ["Nd", 0.2345, 0.8941, 0.5004], ["Nd", 0.3531, 0.1723, 0.5504], ["Nd", 0.0025, 0.0071, 0.9438], ["O", 0.2814, 0.4599, 0.7658], ["O", 0.2607, 0.7279, 0.7671], ["Nd", 0.5191, 0.4154, 0.9088], ["O", 0.3153, 0.0091, 0.7344], ["O", 0.47, 0.7962, 0.5358], ["O", 0.2089, 0.2576, 0.5013], ["Nd", 0.5789, 0.7596, 0.6653], ["Ga", 0.7964, 0.2409, 0.8835], ["Nd", 0.3892, 0.898, 0.9115], ["Ga", 0.0916, 0.1657, 0.5182], ["Nd", 0.7811, 0.4784, 0.631], ["O", 0.9216, 0.5798, 0.9143], ["O", 0.1387, 0.2491, 0.7222], ["Nd", 0.6454, 0.9844, 0.8241], ["O", 0.9434, 0.9811, 0.6193], ["O", 0.3813, 0.391, 0.6679], ["O", 0.875, 0.3458, 0.7682], ["Nd", 0.1196, 0.0806, 0.7646], ["O", 0.452, 0.7927, 0.721], ["O", 0.1067, 0.5937, 0.9717], ["O", 0.4856, 0.6602, 0.7975], ["Ga", 0.58, 0.12, 0.9207], ["Ga", 0.1367, 0.8531, 0.8548], ["O", 0.7407, 0.2134, 0.5024], ["Ga", 0.0692, 0.2981, 0.5964], ["O", 0.888, 0.9198, 0.4719], ["Ga", 0.746, 0.7182, 0.5495], ["Ga", 0.4404, 0.1032, 0.74], ["O", 0.6998, 0.8045, 0.8089], ["O", 0.425, 0.6448, 0.6422]]}, "definitions": "The barrier for holes is the channel's valence edge less the insulator's, and that for electrons is the insulator's conduction edge less the channel's. By our own rule, the glass's valence edge passes over one filled level for every 20 anions, which in oxides usually puts it 0.2 to 0.7 eV under the highest, and with nitrogen can put it further. Its conduction edge passes over up to as many empty levels that are spread over fewer than ten atoms.", "run_times": ["r²SCAN and HSE06 on the channel's crystal in our DFT code (8 atoms): 279 s on 16 vCPUs (AMD EPYC).", "melt, quench and vibrations of the glass with PET-MAD, 6 runs (105 atoms): 993 to 2,172 s each on 4 vCPUs (AMD EPYC, Intel Xeon).", "r²SCAN relaxation of the glass in our DFT code, 6 runs (105 atoms): 308 to 794 s each on 16 vCPUs (AMD EPYC, Intel Xeon).", "levels of the glass in our DFT code, once with HSE06 and twice with dielectric-dependent PBE0, 6 runs (105 atoms): 303 to 572 s each on 16 vCPUs (AMD EPYC, Intel Xeon).", "melt and quench of the insulator on the channel with PET-MAD, 10 runs (245 atoms): 1,145 to 1,378 s each on 16 vCPUs (AMD EPYC).", "r²SCAN relaxation of the stack in our DFT code, 10 runs (245 atoms): 418 to 848 s each on 16 vCPUs (AMD EPYC, Intel Xeon)."]}